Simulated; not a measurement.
{"formula": "SrAgAlGe2", "space_group": "I-4m2", "property": "orbital make-up of the electronic states", "method": {"name": "r²SCAN, with Löwdin's projections of the states", "program": "our DFT code", "known_error": "In our tests on 61 crystals, our DFT code and VASP agreed within 0.05 eV on a centre and 1 point on a share nine times in ten, but another choice of orbitals often changes a share by 10 to 60% of itself, and typically moves a centre by 0.1 eV, or by 0.3 for an early metal's d and 0.7 for a metal's p."}, "notes": ["Our DFT code projects the states on free atoms' orbitals, made orthogonal by Löwdin's method, and our own script averages over energy, so counts and shares are approximate.", "A shell's centre is the mean energy of the middle 80% of its filled states, over all its element's atoms, and its marks are the means around their 10% and 90% points. Its count includes its share of the bonds, so a formally empty shell has one too.", "Energies are from the Fermi level, and states are counted down to −12 eV, or −17 for Al 3p, Ge 4s and Ge 4p. A shell may have gaps between its marks, so its centre is a mean and needn't be a level. Weight in a distant band can pull a mark far out, and the centre too.", "Densities of states are of both spins, and are converged to about 5%, except beside narrow peaks and in dips. Those at the Fermi level are averaged over about 0.1 eV, so beside a steep edge they take in its tail.", "The rest of the states lies in shells that aren't named, such as most elements' outer s, or in no orbital, as between the atoms. Most metals' empty p shells aren't projected on, so their neighbours' counts and shares take in part of that weight.", "The empty d shell of Sr is projected on for the shares, and not for the counts.", "The d shell of Sr is wide enough to take in part of the neighbours' states, so its weight at the Fermi level can be too high."], "structure": {"cell": {"a": 4.392, "c": 11.072}, "sites": [["Sr", "2a", 0, 0, 0], ["Ag", "2c", 0, 0.5, 0.25], ["Al", "2d", 0, 0.5, 0.75], ["Ge", "4e", 0, 0, 0.3841]], "relaxed_in": "r²SCAN", "starting_structure": "a calculated one from the Alexandria database"}, "values": {"filled_shells": {"Ag 4d": {"electrons_per_atom": 9.8, "centre_eV": -5.69, "lower_mark_eV": -6.4, "upper_mark_eV": -4.2}, "Al 3p": {"electrons_per_atom": 2.1, "centre_eV": -4.68, "lower_mark_eV": -10.0, "upper_mark_eV": -1.5}, "Ge 4s": {"electrons_per_atom": 1.4, "centre_eV": -9.24, "lower_mark_eV": -11.0, "upper_mark_eV": -3.4}, "Ge 4p": {"electrons_per_atom": 3.3, "centre_eV": -3.45, "lower_mark_eV": -6.9, "upper_mark_eV": -1.0}}, "states_at_the_fermi_level_per_eV_per_atom": 0.39, "mean_states_per_eV_per_atom_in_ranges_from_the_fermi_level": {"−1.5 to 0 eV": 0.24, "−0.3 to 0 eV": 0.25, "0 to 0.3 eV": 0.43, "0 to 1.5 eV": 0.36}, "shares_at_the_fermi_level_percent": {"Ge 4p": 32, "Sr 4d": 21, "Ge 4s": 15, "Al 3p": 13, "Ag 4d": 5, "the rest": 15}, "states_at_the_fermi_level_per_eV_per_atom_of_its_element": {"Sr 4d": 0.4, "Ag 4d": 0.09, "Al 3p": 0.26, "Ge 4s": 0.14, "Ge 4p": 0.31}}, "ground_state": {"method": "r²SCAN", "program": "our DFT code", "energy_above_hull_meV_per_atom": 67, "magnetic_order": "none"}, "notes_on_the_results": {"notes": ["Within 1.5 eV of the Fermi level the density of states, per eV and atom and averaged over about 0.1 eV, is highest (0.45) at +0.15 eV. Within 1.5 eV of the Fermi level it is lowest (0.18) at −0.35 eV."]}, "run_times": {"this_property": ["Our DFT code, r²SCAN single point with density of states, 2 runs (5 atoms, 9×9×9 k-mesh, 16×16×16 k-mesh for the density of states): 47 to 49 s each on 4 vCPUs (AMD EPYC).", "Of these, the runs added for the analysis of the shells (methods run: r²SCAN) used 3.1 vCPU-minutes.", "Of these, the runs added for the analysis of the Fermi level (methods run: r²SCAN) used 3.3 vCPU-minutes.", "A calculation may also rest on runs that weren't added for it."]}}